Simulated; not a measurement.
{"formula": "K3Tl2GaBr6", "space_group": "C2/m", "property": "band gap", "method": {"name": "HSE06, without phonons or spin–orbit coupling, but for the values that name the coupling", "program": "dft", "known_error": "In our tests on 150 semiconductors to which it gave 1 to 4 eV, HSE06 missed the measured gap by 0.3 eV on average, and was up to about 1 eV too narrow in ionic ones."}, "notes": ["The change that spin–orbit coupling makes to the gap is from HSE06 made self-consistent with it.", "In our tests on five halides of Tl or Pb, HSE06's gap with the coupling was 0.4 to 1.0 eV narrower than the measured one.", "Coordinates of k are in the reciprocal axes of the conventional cell."], "values": {"band_gap_eV": 3.94, "gap_type": "direct", "valence_top_at": "zone-boundary point k = (1, 0, −0.5)", "conduction_bottom_at": "zone-boundary point k = (1, 0, −0.5)", "least_direct_gap_eV": 3.94, "band_gap_with_spin_orbit_eV": 3.8, "least_direct_gap_with_spin_orbit_eV": 3.8}, "structure": {"cell": {"a": 20.128, "b": 4.595, "c": 9.255, "beta": 103.73}, "sites": [["K", "2a", 0, 0, 0], ["K", "4i", 0.3321, 0, 0.6644], ["Tl", "4i", 0.3346, 0, 0.1674], ["Ga", "2c", 0, 0, 0.5], ["Br", "4i", 0.1633, 0, 0.5774], ["Br", "4i", 0.1646, 0, 0.0893], ["Br", "4i", 0.498, 0, 0.7406]], "relaxed_in": "r²SCAN+rVV10", "starting_structure": "a calculated one from the Alexandria database"}, "ground_state": {"method": "r²SCAN+rVV10", "program": "dft", "energy_above_hull_meV_per_atom": 63, "band_gap_eV": 3.43, "band_gap_with_spin_orbit_eV": 3.28, "magnetic_order": "none"}, "run_times": {"this_property": ["HSE06 single point with band energies (12 atoms, 15 k-points, bands at 7 k-points): 26 s on 16 vCPUs (Intel Xeon).", "HSE06 single point (12 atoms, 10 k-points): 8 s on 16 vCPUs (Intel Xeon).", "HSE06+SOC single point (12 atoms, 10 k-points): 45 s on 16 vCPUs (Intel Xeon).", "Together these used 21 vCPU-minutes."]}}